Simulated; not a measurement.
{"formula": "NaLiHSiB3O8", "space_group": "P2_1/c", "property": "relaxed structure and ground state", "method": {"name": "vdW-DF2", "program": "VASP 6.6.1", "in_general": "The crystal is relaxed with density functional theory in VASP, a plane-wave PAW code, using vdW-DF2, a nonlocal van der Waals functional, with spin. DFT starts from a learned potential's guess (PET-MAD or PET-OMat) where that lies near the starting structure, and from the starting structure too where the guess goes far. A few collinear magnetic orders are tried wherever a moment survives, and the relaxation keeps the starting symmetry unless such an order lowers it. All this is at 0 K, for perfectly ordered crystals, without zero-point energy, spin–orbit coupling or a Hubbard U. VASP gives the energies, forces and stresses, and our own optimiser moves the atoms and the cell, with the stress corrected for the finite cutoff."}, "values": {"volume_Å3_per_atom": 10.25, "density_g_per_cm3": 2.37, "formation_energy_eV_per_atom": -2.507, "band_gap_eV": 5.05, "least_direct_gap_eV": 5.05, "magnetic_order": "none"}, "structure": {"cell": {"a": 6.841, "b": 13.964, "c": 7.783, "beta": 124.16}, "sites": [["Na", "4e", 0.0317, 0.0075, 0.2458], ["Li", "4e", 0.4621, 0.2002, 0.128], ["H", "4e", 0.3186, 0.6156, 0.0566], ["Si", "4e", 0.0372, 0.748, 0.7034], ["B", "4e", 0.2387, 0.1508, 0.6893], ["B", "4e", 0.3125, 0.6503, 0.5793], ["B", "4e", 0.4695, 0.0045, 0.7185], ["O", "4e", 0.0357, 0.1533, 0.7141], ["O", "4e", 0.1185, 0.6578, 0.3566], ["O", "4e", 0.1924, 0.2214, 0.5257], ["O", "4e", 0.2543, 0.05, 0.6238], ["O", "4e", 0.2695, 0.7165, 0.7053], ["O", "4e", 0.3139, 0.546, 0.6436], ["O", "4e", 0.4596, 0.1729, 0.8861], ["O", "4e", 0.4739, 0.5924, 0.1696]], "relaxed_in": "vdW-DF2", "starting_structure": "a measured one from the Crystallography Open Database", "before_relaxation": {"space_group": "P2_1/c", "cell": {"a": 6.762, "b": 13.802, "c": 7.688, "beta": 124.09}, "sites": [["Na", "4e", 0.0267, 0.0094, 0.2456], ["Li", "4e", 0.462, 0.1995, 0.1383], ["H", "4e", 0.301, 0.6007, 0.064], ["Si", "4e", 0.0378, 0.7461, 0.7048], ["B", "4e", 0.2096, 0.1602, 0.6623], ["B", "4e", 0.308, 0.6507, 0.584], ["B", "4e", 0.471, 0.0022, 0.714], ["O", "4e", 0.0267, 0.1517, 0.7127], ["O", "4e", 0.115, 0.6584, 0.3491], ["O", "4e", 0.1843, 0.2241, 0.5105], ["O", "4e", 0.2543, 0.0506, 0.6239], ["O", "4e", 0.2673, 0.7182, 0.7102], ["O", "4e", 0.3154, 0.544, 0.648], ["O", "4e", 0.4511, 0.1725, 0.8802], ["O", "4e", 0.4701, 0.5949, 0.1638]]}}, "measured": ["Measured at 298 K: a = 6.762 Å, b = 13.802 Å, c = 7.688 Å and β = 124.09° (Whitfield et al., Acta Crystallographica B, 2007; COD 2102838). The relaxed volume is 3.5% larger. In the measured cell, the relaxed fractional coordinates put every atom within 0.26 Å of its measured place."], "notes_on_the_results": {"notes": ["Relaxed NaLiHSiB₃O₈: space group P2_1/c, 60 atoms in the primitive cell, 10.25 Å³ per atom, 2.37 g/cm³", "Neighbours: Na has 6 O at 2.27 to 2.78 Å [2 more O at 3.28 Å]. Li has 4 O at 1.89 to 2.04 Å [LiO₄ tetrahedron, angles 102 to 119°; 1 more O at 2.69 Å]. H has 1 O at 0.98 Å, and faces 1 O at 2.20 Å (O–H···O 174°). Si has 4 O (2 at 1.64, 1 at 1.65 and 1 at 1.66 Å) [SiO₄ tetrahedron, angles 106 to 114°]. B1 and B2 have 4 O at 1.46 to 1.54 Å. B3 has 3 O (2 at 1.38 and 1 at 1.41 Å). O1 and O2 have 1 B at 1.48 to 1.51 Å, 1 Si at 1.65 to 1.66 Å (B–O–Si 124 to 128°) and 1 Na at 2.27 to 2.35 Å. O3 and O5 have 1 B at 1.49 to 1.50 Å, 1 Si at 1.64 Å (B–O–Si 135°) and 1 Li at 1.89 to 1.93 Å. O4 and O6 have 2 B at 1.38 to 1.54 Å (117 to 120° apart) and 2 Na at 2.51 to 2.78 Å. O7 has 2 B at 1.46 Å (121° apart) and 1 Li at 1.91 Å. O8 has 1 H at 0.98 Å, 1 B at 1.41 Å and 1 Li at 2.04 Å. The shortest Li–Si distance is 2.98 Å, Na–B 3.04 Å, Na–Si 3.50 Å, Na–Na 3.61 Å and Si–Si 3.89 Å.", "DFT ends in this structure both from the starting structure and from a learned potential's guess.", "Formation energy: −2.507 eV per atom, from bcc Na (space group Im-3m), bcc Li (space group Im-3m), H₂ molecules, Si (space group Fd-3m), α-rhombohedral B (space group R-3m) and O₂ molecules.", "Magnetism: no moments survive from a start with parallel spins.", "Band gap (vdW-DF2): 5.05 eV, direct, at Γ."]}, "run_times": {"this_calculation": ["The learned potential PET-MAD, first guess at the structure, which DFT may not use (60 atoms): 22 s on 4 vCPUs (AMD EPYC).", "VASP, vdW-DF2 single point, 3 runs (60 atoms): from 4.6 min (8 k-points, spin-polarised, light settings) to 7.1 min (40 k-points) on 32 vCPUs (AMD EPYC), summing to 17 min.", "The learned potential PET-OMat, finite-difference Hessian to precondition DFT's relaxation, 2 runs (60 atoms): 23 to 24 s each on 4 vCPUs (AMD EPYC).", "VASP, vdW-DF2 relaxation, 2 runs (60 atoms): 9.1 min (8 k-points, 5 steps) and 20 min (6 k-points, 12 steps) on 32 vCPUs.", "VASP, vdW-DF2 single point with band energies (60 atoms, 18 k-points, bands at 79 k-points): 15 min on 32 vCPUs (AMD EPYC).", "Together these used 32 vCPU-hours."]}}